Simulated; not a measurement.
{"material": "amorphous SiO₂/largely crystalline HfO₂ with an oxide layer of 75% Sn and 25% Mo", "family": "dipole layers between amorphous silica and largely crystalline hafnia", "design": {"dopant": "Sn", "codopant": "Mo", "share": 25}, "added_cations_1e14_per_cm2": {"Mo": 1.81, "Sn": 5.44}, "method": "Learned potentials made this structure. NEP89 quenched the two films, and PET-MAD relaxed them, and then, with every mass set to 25 u, melted the middle of the stack at 5000 K, held it at 3200 K for 4.5 ps, cooled it to 1400 K in 9 ps and then to 100 K, and relaxed it. r²SCAN at 500 eV (PAW, Γ point, dipole correction) then relaxed it for up to 12 steps, towards 0.12 eV/Å. Atoms tagged 0 stayed where the potentials put them, and those tagged 2 moved as one body. The undoped stacks' and crystalline oxides' values were calculated beforehand in the DFT code, with the same PAW files. A threshold shift is the vacuum step of a blank, which is the same stack with a layer of HfO₂, less this stack's.", "check_against_measurements": "This method missed its check: for six elements, differences between mean shifts were 0.32 V off, where 0.25 was allowed and predicting no change gives 0.44. That supports a large change's direction, and not its size. The other quantities are unchecked. No measured shift was compared for Mo. No measured shift was compared for Sn.", "limits": "There is no silicon channel, gate metal or fixed charge, and the layer was put at the interface by hand. The potentials have no explicit long-range electrostatics. PET-MAD's energies favour large dipoles more than r²SCAN's do, so it probably exaggerates differences between layers. The slab's free faces can set its gap. The melt's height is fixed by an assumed volume for each oxide, which the added thickness mostly repeats.", "note": "This is one small glass. Its step scatters from glass to glass by 0.6 to 1.2 V, depending on the layer, so only the mean of many is a prediction. A state's shares are as the DFT code divides it among the atoms, and another division would give other shares.", "zero_of_the_shifts": "The blank only adds HfO₂ to HfO₂, which should shift nothing, yet its vacuum step lies 0.26 ± 0.05 V from that of the stack with no layer, for an unknown cause. So the zero of these shifts is unsure by about that much, and those from the blank were mostly more negative than the measured ones. This layer's mean shift is negative from the blank and positive from the stack with no layer, so the calculation doesn't show which way it moves a threshold.", "threshold_shift_of_all_cells_V": {"mean": -0.128, "standard_error": 0.074, "cells": 120, "mean_from_the_stack_with_no_layer": 0.146}, "left_out_of_the_mean_because": "the gap was under 0.2 eV", "r2SCAN": {"vacuum_step_hafnia_less_silica_eV": -3.371, "slab_gap_eV": 0.031, "highest_filled_state_shares": {"O": 0.95, "Si": 0.05, "Hf": 0.0, "Mo": 0.0, "Sn": 0.0}, "lowest_empty_state_shares": {"O": 0.38, "Si": 0.0, "Hf": 0.02, "Mo": 0.59, "Sn": 0.02}, "threshold_shift_V": 2.487, "largest_force_left_eV_per_angstrom": 0.063, "dopants": {"Mo": {"effective_coordination_number": 3.8, "oxygen_bond_angstrom": 1.803, "share_of_its_oxygens_on_Si": 0.2, "share_of_its_oxygens_on_Hf": 0.3}, "Sn": {"effective_coordination_number": 4.98, "oxygen_bond_angstrom": 2.03, "share_of_its_oxygens_on_Si": 0.17, "share_of_its_oxygens_on_Hf": 0.54}}, "Si_O_Si_bridges": 45, "oxygens_on_one_Si": 6, "O_O_bonds": 0}, "structure_from_the_learned_potentials": {"cell_angstrom": [10.5, 10.5, 30.0], "elements": "O Si O O O O Si O O O Si O O Si O O Si Si Si O O Si O O O Si Si O Si O O O Si O O Si Si O O Si O Si O Si O O O O Si Si O O Si O O Si O O Si O O O O O O O Si O O O Si O O O Hf O O O O O Hf O O Hf O O Hf O O O Hf O O O Hf O O O Hf O Hf O O O O O O O O O O O Hf O O Hf Hf Hf O O Hf O O Hf Hf Hf Hf Hf Hf Hf O O O Hf Hf Hf O O O O O O Hf O O O Mo Sn O O Sn Sn O O O O O Sn O Sn O O O O Mo O Sn O O O", "tags": "01001000101100110111010010110011010010011000100000010010000101110110111111221222111211221221211221211122211212222211212222212122211111112111121211111111111111111111111111", "positions_angstrom": [[7.891, 5.193, 6.492], [9.314, 1.808, 10.596], [6.822, 0.282, 8.222], [1.609, 0.13, 8.172], [1.824, 1.75, 10.444], [0.536, 1.276, 6.051], [8.693, 3.921, 7.156], [8.406, 7.182, 8.193], [2.459, 9.713, 11.498], [0.491, 7.145, 8.086], [8.964, 4.655, 10.265], [7.816, 1.783, 10.015], [2.058, 3.404, 5.542], [9.74, 7.282, 9.132], [9.796, 6.036, 10.241], [6.879, 8.975, 10.264], [4.563, 2.6, 8.431], [2.466, 0.181, 12.826], [3.467, 5.237, 11.78], [7.466, 4.863, 10.844], [5.439, 8.671, 7.925], [10.003, 0.21, 13.189], [3.94, 5.146, 5.403], [1.858, 6.798, 5.813], [3.098, 5.576, 10.237], [4.308, 0.776, 6.102], [6.244, 5.855, 11.096], [10.09, 9.146, 13.729], [6.03, 9.64, 9.076], [7.02, 7.79, 6.019], [4.808, 8.681, 11.996], [1.025, 0.782, 13.241], [7.302, 1.797, 8.488], [9.818, 8.657, 9.925], [4.41, 7.724, 5.658], [0.564, 7.515, 6.489], [6.493, 8.65, 11.81], [9.622, 7.086, 5.861], [4.414, 2.258, 5.353], [3.083, 2.429, 11.203], [8.934, 0.866, 14.231], [1.221, 1.483, 8.975], [6.127, 2.892, 8.528], [3.434, 6.524, 6.139], [5.081, 5.121, 11.96], [3.928, 3.719, 7.476], [5.436, 10.142, 5.745], [4.317, 1.161, 7.694], [8.194, 6.815, 6.613], [3.628, 3.622, 5.887], [8.135, 2.38, 7.204], [2.932, 6.353, 12.831], [0.884, 2.815, 6.471], [3.536, 6.479, 7.749], [10.147, 1.403, 9.275], [1.424, 10.497, 6.55], [8.848, 4.271, 8.717], [2.868, 0.084, 5.814], [5.616, 8.594, 6.308], [9.623, 3.366, 11.042], [0.703, 9.109, 6.232], [6.837, 7.086, 12.006], [2.782, 3.795, 12.019], [4.732, 10.249, 9.922], [10.112, 3.799, 6.383], [4.097, 2.683, 9.977], [3.92, 6.607, 9.295], [1.507, 2.741, 7.988], [5.5, 6.387, 9.722], [7.159, 9.691, 12.83], [3.804, 9.218, 10.766], [3.396, 8.056, 9.764], [10.105, 0.974, 20.881], [6.763, 0.961, 20.941], [10.098, 0.664, 23.117], [8.35, 10.048, 22.83], [10.107, 3.561, 20.754], [6.598, 9.726, 24.642], [8.349, 7.324, 22.638], [8.345, 2.075, 22.631], [10.014, 5.062, 19.336], [8.353, 9.076, 19.018], [6.631, 3.467, 20.697], [4.847, 8.579, 24.219], [6.378, 0.606, 17.382], [1.984, 2.719, 16.17], [1.346, 8.58, 24.223], [1.346, 4.802, 22.833], [5.318, 0.234, 14.533], [4.847, 10.049, 22.828], [8.346, 3.326, 24.217], [1.767, 7.408, 15.221], [8.348, 4.8, 22.831], [10.155, 6.258, 20.989], [8.35, 7.663, 20.536], [3.098, 2.033, 24.586], [3.102, 7.285, 24.595], [9.945, 7.36, 16.697], [6.597, 5.913, 23.122], [3.304, 8.688, 20.319], [10.028, 10.222, 19.164], [3.149, 5.815, 17.288], [4.845, 4.801, 22.831], [6.594, 7.285, 24.59], [6.596, 2.034, 24.585], [3.027, 6.207, 20.966], [5.548, 8.597, 17.98], [4.843, 7.326, 22.635], [8.391, 6.292, 19.093], [4.845, 2.075, 22.631], [10.094, 2.032, 24.59], [1.346, 10.05, 22.83], [3.097, 0.664, 23.116], [1.344, 7.328, 22.64], [4.751, 7.913, 15.406], [8.38, 2.394, 20.492], [8.348, 8.578, 24.221], [3.202, 4.951, 19.348], [3.096, 9.726, 24.643], [1.344, 2.077, 22.633], [4.846, 3.326, 24.217], [10.099, 9.725, 24.646], [10.094, 7.283, 24.599], [1.349, 7.744, 20.516], [10.096, 5.916, 23.125], [1.324, 2.385, 20.555], [1.345, 3.328, 24.219], [6.599, 0.663, 23.115], [3.096, 5.916, 23.123], [4.99, 6.782, 17.133], [9.726, 2.398, 16.569], [0.951, 1.481, 18.622], [4.807, 0.712, 19.395], [6.71, 4.958, 19.176], [4.932, 7.578, 20.648], [4.902, 2.389, 20.521], [6.596, 4.474, 24.644], [6.626, 6.189, 20.966], [2.949, 9.74, 14.044], [6.383, 5.502, 17.233], [7.571, 9.583, 15.706], [10.096, 4.473, 24.647], [6.691, 10.275, 19.233], [3.095, 4.474, 24.646], [3.117, 3.44, 20.804], [2.716, 0.862, 20.806], [6.891, 0.871, 13.824], [8.214, 0.985, 16.548], [1.448, 3.846, 18.981], [1.302, 9.263, 18.974], [1.244, 6.512, 16.838], [9.442, 8.853, 15.575], [9.827, 10.284, 16.989], [4.831, 3.785, 18.986], [10.109, 8.77, 20.738], [0.194, 4.762, 17.151], [4.849, 6.297, 19.141], [3.047, 10.285, 19.044], [6.488, 1.931, 12.605], [5.193, 9.846, 16.305], [7.103, 2.034, 15.263], [3.38, 10.162, 17.106], [8.374, 1.119, 18.848], [3.475, 1.378, 12.388], [0.745, 2.914, 17.271], [9.465, 0.689, 11.745], [3.261, 7.834, 14.027], [8.412, 3.802, 18.918], [1.192, 6.477, 18.933], [6.502, 8.766, 20.679]]}, "structure_after_r2SCAN": {"cell_angstrom": [10.5, 10.5, 30.0], "elements": "O Si O O O O Si O O O Si O O Si O O Si Si Si O O Si O O O Si Si O Si O O O Si O O Si Si O O Si O Si O Si O O O O Si Si O O Si O O Si O O Si O O O O O O O Si O O O Si O O O Hf O O O O O Hf O O Hf O O Hf O O O Hf O O O Hf O O O Hf O Hf O O O O O O O O O O O Hf O O Hf Hf Hf O O Hf O O Hf Hf Hf Hf Hf Hf Hf O O O Hf Hf Hf O O O O O O Hf O O O Mo Sn O O Sn Sn O O O O O Sn O Sn O O O O Mo O Sn O O O", "tags": "01001000101100110111010010110011010010011000100000010010000101110110111111221222111211221221211221211122211212222211212222212122211111112111121211111111111111111111111111", "positions_angstrom": [[7.891, 5.193, 6.492], [9.318, 1.822, 10.572], [6.822, 0.282, 8.222], [1.609, 0.13, 8.172], [1.827, 1.719, 10.451], [0.536, 1.276, 6.051], [8.693, 3.921, 7.156], [8.406, 7.182, 8.193], [2.478, 9.669, 11.519], [0.491, 7.145, 8.086], [8.983, 4.655, 10.258], [7.816, 1.792, 10.015], [2.058, 3.404, 5.542], [9.74, 7.282, 9.132], [9.812, 6.023, 10.234], [6.861, 8.934, 10.249], [4.563, 2.6, 8.431], [2.501, 0.172, 12.819], [3.47, 5.188, 11.735], [7.487, 4.84, 10.859], [5.439, 8.671, 7.925], [10.05, 0.134, 13.105], [3.94, 5.146, 5.403], [1.858, 6.798, 5.813], [3.119, 5.49, 10.186], [4.308, 0.776, 6.102], [6.25, 5.811, 11.088], [10.144, 9.053, 13.57], [6.03, 9.64, 9.076], [7.02, 7.79, 6.019], [4.814, 8.659, 12.023], [1.048, 0.745, 13.217], [7.302, 1.797, 8.488], [9.789, 8.63, 9.951], [4.41, 7.724, 5.658], [0.564, 7.515, 6.489], [6.516, 8.612, 11.79], [9.622, 7.086, 5.861], [4.414, 2.258, 5.353], [3.085, 2.407, 11.194], [8.99, 0.745, 14.191], [1.221, 1.483, 8.975], [6.127, 2.892, 8.528], [3.434, 6.524, 6.139], [5.082, 5.073, 11.946], [3.928, 3.719, 7.476], [5.436, 10.142, 5.745], [4.317, 1.161, 7.694], [8.194, 6.815, 6.613], [3.628, 3.622, 5.887], [8.135, 2.38, 7.204], [2.944, 6.343, 12.746], [0.884, 2.815, 6.471], [3.536, 6.479, 7.749], [10.146, 1.416, 9.259], [1.424, 10.497, 6.55], [8.848, 4.271, 8.717], [2.868, 0.084, 5.814], [5.616, 8.594, 6.308], [9.637, 3.363, 11.043], [0.703, 9.109, 6.232], [6.819, 7.049, 12.018], [2.771, 3.763, 12.021], [4.731, 10.231, 9.938], [10.112, 3.799, 6.383], [4.104, 2.668, 9.982], [3.936, 6.555, 9.282], [1.507, 2.741, 7.988], [5.514, 6.341, 9.717], [7.198, 9.672, 12.778], [3.81, 9.189, 10.758], [3.422, 7.988, 9.814], [10.226, 0.861, 20.644], [6.852, 0.861, 20.703], [10.197, 0.577, 22.86], [8.449, 9.961, 22.573], [10.22, 3.436, 20.452], [6.697, 9.639, 24.385], [8.448, 7.237, 22.381], [8.445, 1.988, 22.374], [10.102, 4.93, 19.027], [8.446, 8.948, 18.798], [6.721, 3.352, 20.444], [4.946, 8.492, 23.962], [6.522, 0.505, 17.181], [2.193, 2.567, 15.875], [1.446, 8.493, 23.966], [1.446, 4.715, 22.576], [5.364, 0.254, 14.42], [4.946, 9.962, 22.571], [8.446, 3.238, 23.96], [1.996, 7.441, 15.156], [8.447, 4.712, 22.574], [10.252, 6.123, 20.719], [8.446, 7.531, 20.278], [3.198, 1.946, 24.329], [3.201, 7.197, 24.338], [10.001, 7.097, 16.374], [6.696, 5.826, 22.865], [3.393, 8.609, 20.087], [10.143, 10.073, 18.935], [3.259, 5.643, 17.06], [4.944, 4.714, 22.574], [6.693, 7.198, 24.333], [6.696, 1.946, 24.328], [3.122, 6.111, 20.712], [5.646, 8.461, 17.825], [4.943, 7.239, 22.378], [8.486, 6.167, 18.831], [4.944, 1.988, 22.374], [10.193, 1.945, 24.332], [1.446, 9.963, 22.573], [3.196, 0.577, 22.859], [1.443, 7.241, 22.383], [4.922, 7.852, 15.192], [8.478, 2.287, 20.23], [8.448, 8.491, 23.964], [3.311, 4.832, 19.098], [3.195, 9.639, 24.386], [1.443, 1.99, 22.376], [4.945, 3.238, 23.96], [10.198, 9.638, 24.389], [10.194, 7.196, 24.342], [1.457, 7.609, 20.242], [10.196, 5.828, 22.868], [1.447, 2.268, 20.306], [1.445, 3.241, 23.962], [6.698, 0.575, 22.858], [3.195, 5.829, 22.866], [5.066, 6.659, 16.889], [9.913, 2.191, 16.445], [1.258, 1.255, 18.418], [4.893, 0.599, 19.144], [6.796, 4.838, 18.917], [5.022, 7.501, 20.369], [4.986, 2.268, 20.264], [6.696, 4.387, 24.387], [6.725, 6.084, 20.712], [3.007, 9.747, 14.038], [6.462, 5.399, 16.986], [7.629, 9.407, 15.583], [10.196, 4.386, 24.39], [6.793, 10.155, 19.011], [3.194, 4.387, 24.389], [3.223, 3.346, 20.577], [2.879, 0.775, 20.62], [6.916, 0.882, 13.693], [8.378, 0.856, 16.318], [1.587, 3.7, 18.731], [1.408, 9.096, 18.734], [1.339, 6.335, 16.559], [9.475, 8.664, 15.382], [9.936, 10.072, 16.792], [4.922, 3.652, 18.732], [10.213, 8.637, 20.492], [0.324, 4.593, 16.887], [4.942, 6.172, 18.901], [3.092, 10.223, 18.791], [6.475, 1.941, 12.491], [5.342, 9.725, 16.126], [7.22, 2.007, 15.132], [3.525, 10.038, 16.896], [8.504, 0.984, 18.641], [3.505, 1.362, 12.376], [0.998, 2.749, 17.021], [9.463, 0.704, 11.724], [3.4, 7.868, 13.833], [8.484, 3.679, 18.66], [1.282, 6.344, 18.659], [6.607, 8.659, 20.473]]}, "run_times": ["melt and quench of 2 cells with the learned potential PET-MAD, 64 runs (170 atoms): 3,435 to 5,877 s each on 4 vCPUs (AMD EPYC, Intel Xeon).", "r²SCAN relaxation, 128 runs (170 atoms): 149 to 1,060 s each on 16 vCPUs (AMD EPYC, Intel Xeon).", "HSE06 single point, 3 runs (170 atoms): 478 to 799 s each on 16 vCPUs (AMD EPYC, Intel Xeon)."]}